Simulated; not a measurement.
{"formula": "YIrP", "space_group": "I4_1md", "property": "Bader charges", "method": {"name": "r²SCAN, with Bader's analysis of the density", "program": "our DFT code", "known_error": "In our tests on over 100 crystals, our DFT code's and VASP's mean charges of an element differed by 0.01 e in the median, and by about 0.3 e at most, in perchlorates, where our DFT code's match a calculation with all the electrons."}, "notes": ["A Bader charge is not an oxidation state: in a salt it's usually smaller, and in an alloy it also counts how the atoms share the space.", "Our own script averages the atoms' charges, and gives any maximum of the density on a bond between two like atoms of a non-metal or metalloid to those atoms.", "Electrons between the atoms, as in an electride, count as an atom's unless the density has a maximum there.", "The values leave out spin–orbit coupling."], "caution": "The crystal's structure or ground state is in some doubt; see the notes after the results.", "values": {"mean_charges_e": {"Y": 1.84, "Ir": -1.15, "P": -0.69}, "mean_basin_volumes_Å3": {"Y": 14.3, "Ir": 23.2, "P": 18.4}}, "structure": {"cell": {"a": 3.975, "c": 14.17}, "sites": [["Y", "4a", 0, 0, 0], ["Ir", "4a", 0, 0, 0.4121], ["P", "4a", 0, 0, 0.5769]], "relaxed_in": "r²SCAN", "starting_structure": "a calculated one from the Open Quantum Materials Database"}, "ground_state": {"method": "r²SCAN", "program": "our DFT code", "energy_above_hull_meV_per_atom": 15, "magnetic_order": "none"}, "notes_on_the_results": {"notes": ["The remaining notes are on the crystal's structure and ground state.", "The crystal lies 15 meV per atom above another structure of this formula, one from Alexandria in space group P2_13."]}, "run_times": {"this_property": ["Our DFT code, r²SCAN single point with Bader charges (6 atoms, 800 k-points): 18 s on 4 vCPUs (AMD EPYC)."]}}